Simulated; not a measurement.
{"material": "amorphous SiO₂/largely crystalline HfO₂ with an oxide layer of Yb", "family": "dipole layers between amorphous silica and largely crystalline hafnia", "design": {"dopant": "Yb", "codopant": null, "share": 50}, "added_cations_1e14_per_cm2": {"Yb": 7.26}, "method": "Learned potentials made this structure. NEP89 quenched the two films, and PET-MAD relaxed them, and then, with every mass set to 25 u, melted the middle of the stack at 5000 K, held it at 3200 K for 4.5 ps, cooled it to 1400 K in 9 ps and then to 100 K, and relaxed it. r²SCAN in VASP at 420 eV (PAW, Γ point, dipole correction) then relaxed it for up to 12 steps, towards 0.12 eV/Å. Atoms tagged 0 stayed where the potentials put them, and those tagged 2 moved as one body. A threshold shift is the vacuum step of a blank, which is the same stack with a layer of HfO₂, less this stack's. The learned potential is poor for open 4f shells, so it melted Lu in place of Yb, and only the DFT relaxation tells the two apart. There Yb is trivalent, with its 4f electrons held in the core, so their levels are left out of the gap. Our DFT code has no PAW file of Eu, Gd or Yb with 4f in the core, so VASP calculated these cells. The undoped ones are our DFT code's.", "check_against_measurements": "This method missed its check: for six elements, differences between mean shifts were 0.32 V off, where 0.25 was allowed and predicting no change gives 0.44. That supports a large change's direction, and not its size. The other quantities are unchecked. No measured shift was compared for Yb.", "limits": "There is no silicon channel, gate metal or fixed charge, and the layer was put at the interface by hand. The potentials have no explicit long-range electrostatics. PET-MAD's energies favour large dipoles more than r²SCAN's do, so it probably exaggerates differences between layers. The slab's free faces can set its gap. The melt's height is fixed by an assumed volume for each oxide, which the added thickness mostly repeats.", "note": "This is one small glass. Its step scatters from glass to glass by 0.6 to 1.2 V, depending on the layer, so only the mean of many is a prediction. A state's shares are of its weight inside VASP's PAW spheres, and another division would give other shares.", "zero_of_the_shifts": "The blank only adds HfO₂ to HfO₂, which should shift nothing, yet its vacuum step lies 0.26 ± 0.05 V from that of the stack with no layer, for an unknown cause. So the zero of these shifts is unsure by about that much, and those from the blank were mostly more negative than the measured ones.", "threshold_shift_of_all_cells_V": {"mean": -0.272, "standard_error": 0.088, "cells": 127, "mean_from_the_stack_with_no_layer": -0.004}, "r2SCAN": {"vacuum_step_hafnia_less_silica_eV": -2.607, "slab_gap_eV": 3.213, "highest_filled_state_shares": {"O": 0.95, "Si": 0.0, "Hf": 0.0, "Yb": 0.05}, "lowest_empty_state_shares": {"O": 0.15, "Si": 0.0, "Hf": 0.85, "Yb": 0.0}, "threshold_shift_V": 1.859, "largest_force_left_eV_per_angstrom": 0.401, "dopants": {"Yb": {"effective_coordination_number": 4.82, "oxygen_bond_angstrom": 2.179, "share_of_its_oxygens_on_Si": 0.43, "share_of_its_oxygens_on_Hf": 0.6}}, "Si_O_Si_bridges": 39, "oxygens_on_one_Si": 18, "O_O_bonds": 0}, "structure_from_the_learned_potentials": {"cell_angstrom": [10.5, 10.5, 29.0], "elements": "O Si Si O Si Si O O O O O O O O Si Si O Si O O Si O Si O O O O O O O O O Si Si Si Si O Si O O O O O O O O O Si Si Si O O Si O Si Si Si O O Si O Si O O O O O O O O Si O O O O Hf O Hf Hf O O Hf O O Hf O O O O O O O O O Hf O O O O Hf Hf O Hf Hf Hf O O Hf O Hf O O Hf Hf Hf O Hf O Hf Hf O Hf O O O O O O O O O O O O Hf O O Hf O O Hf Hf O O O O Yb O O O O Yb O O Yb Yb Yb Yb O O O O Yb Yb", "tags": "00111101010010011110101010000111100000111001111110000100010111100000100121211221211121122222111212121221122221222221121211111112212111122221121211111111111111111111", "positions_angstrom": [[3.792, 8.636, 7.655], [7.759, 6.128, 5.922], [9.718, 1.26, 9.478], [7.685, 0.663, 12.733], [10.47, 8.805, 8.976], [4.254, 9.29, 11.025], [2.529, 9.743, 5.726], [7.566, 3.964, 11.866], [0.84, 8.974, 7.529], [9.606, 7.394, 8.929], [9.82, 1.981, 8.057], [0.315, 0.647, 6.037], [3.269, 8.385, 11.86], [5.934, 2.507, 5.631], [5.158, 8.145, 8.396], [6.24, 0.836, 12.059], [8.65, 2.183, 10.287], [3.211, 1.1, 9.091], [5.39, 1.925, 12.881], [5.305, 6.587, 8.014], [1.024, 2.343, 11.727], [7.894, 6.068, 7.533], [7.566, 4.774, 13.29], [7.062, 10.428, 5.586], [6.477, 3.254, 9.527], [6.581, 5.103, 5.474], [7.075, 1.338, 7.784], [5.059, 8.904, 5.348], [7.426, 7.683, 5.513], [5.161, 8.452, 9.965], [5.17, 10.03, 12.194], [4.48, 0.514, 15.741], [7.856, 3.6, 10.328], [0.003, 4.905, 6.061], [1.467, 10.311, 6.81], [2.9, 5.617, 5.855], [6.392, 8.9, 7.653], [5.436, 4.038, 5.939], [3.956, 4.02, 12.101], [7.603, 3.313, 17.357], [6.26, 0.882, 10.399], [0.161, 3.307, 5.907], [8.515, 2.015, 5.735], [6.071, 5.176, 13.723], [10.377, 2.895, 12.754], [0.865, 8.781, 10.272], [3.052, 2.49, 9.925], [0.931, 9.848, 15.218], [6.089, 1.722, 9.022], [7.073, 1.446, 6.165], [10.377, 5.223, 7.66], [4.625, 1.343, 8.363], [3.629, 8.592, 6.019], [8.712, 4.861, 9.71], [6.535, 8.962, 6.014], [9.963, 1.967, 6.437], [4.356, 5.309, 8.278], [1.574, 3.923, 11.299], [9.2, 5.596, 5.34], [3.166, 3.887, 10.733], [3.378, 10.4, 10.166], [7.814, 2.496, 18.732], [9.507, 10.173, 9.169], [1.372, 5.433, 5.387], [4.016, 4.548, 5.268], [2.956, 5.472, 7.48], [5.168, 4.098, 7.554], [2.117, 0.875, 7.884], [0.521, 1.489, 10.428], [3.246, 7.139, 5.447], [9.157, 5.873, 8.512], [10.121, 10.1, 14.227], [4.285, 7.411, 23.732], [8.883, 5.919, 17.689], [0.787, 10.225, 23.687], [5.952, 10.221, 19.475], [9.39, 8.943, 17.997], [0.787, 3.605, 22.197], [4.287, 8.857, 22.21], [7.822, 6.468, 19.982], [6.039, 5.02, 21.716], [2.324, 4.454, 19.206], [8.182, 3.739, 14.433], [8.128, 3.612, 19.924], [4.286, 3.604, 22.2], [0.541, 7.326, 13.007], [1.106, 0.41, 16.413], [6.038, 10.27, 21.726], [0.786, 4.971, 23.672], [7.784, 10.224, 23.687], [7.789, 4.972, 23.672], [2.537, 5.019, 21.716], [4.131, 0.328, 18.644], [9.888, 2.446, 15.859], [0.41, 1.935, 17.566], [7.784, 2.167, 23.728], [4.882, 4.296, 16.204], [7.784, 7.412, 23.731], [2.423, 5.379, 17.231], [6.035, 6.267, 23.302], [4.438, 5.914, 17.164], [4.284, 2.165, 23.73], [0.787, 8.859, 22.213], [9.567, 5.165, 19.483], [5.876, 6.563, 20.08], [2.537, 2.49, 21.915], [9.537, 7.744, 21.921], [7.786, 8.858, 22.211], [9.535, 10.271, 21.731], [2.362, 7.648, 19.563], [6.035, 7.744, 21.919], [2.536, 10.271, 21.728], [9.536, 6.266, 23.302], [9.535, 1.023, 23.311], [2.536, 6.266, 23.302], [3.837, 3.349, 20.034], [7.864, 7.735, 17.65], [0.786, 2.167, 23.727], [9.723, 10.055, 19.526], [6.036, 1.02, 23.309], [6.548, 1.572, 19.127], [4.23, 4.382, 13.991], [2.602, 8.244, 17.791], [1.004, 6.142, 19.484], [2.354, 2.661, 17.965], [2.49, 5.49, 14.171], [7.748, 9.337, 20.098], [9.535, 2.492, 21.917], [4.29, 10.223, 23.684], [7.834, 7.678, 15.763], [4.287, 4.97, 23.673], [0.853, 0.775, 19.221], [0.781, 3.63, 20.161], [6.069, 6.589, 18.093], [1.817, 6.595, 15.729], [9.537, 5.019, 21.715], [6.034, 2.491, 21.916], [7.785, 3.606, 22.198], [2.537, 7.745, 21.92], [9.058, 1.405, 18.573], [9.062, 4.282, 16.295], [2.536, 1.022, 23.31], [4.536, 8.436, 20.118], [0.786, 7.411, 23.731], [3.872, 5.979, 19.323], [0.645, 8.275, 15.703], [1.402, 9.088, 12.218], [0.82, 8.835, 20.149], [1.998, 1.303, 12.461], [2.27, 9.75, 14.312], [3.84, 5.009, 9.777], [9.089, 1.677, 13.918], [6.212, 9.191, 17.806], [8.707, 5.949, 13.188], [2.743, 1.373, 19.86], [9.39, 7.731, 14.392], [0.426, 5.238, 13.078], [4.239, 9.318, 16.875], [3.91, 7.238, 15.832], [10.314, 3.922, 17.914], [10.494, 5.628, 15.255], [3.394, 2.743, 14.772], [4.133, 2.318, 16.708], [3.711, 0.895, 13.724]]}, "structure_after_r2SCAN": {"cell_angstrom": [10.5, 10.5, 29.0], "elements": "O Si Si O Si Si O O O O O O O O Si Si O Si O O Si O Si O O O O O O O O O Si Si Si Si O Si O O O O O O O O O Si Si Si O O Si O Si Si Si O O Si O Si O O O O O O O O Si O O O O Hf O Hf Hf O O Hf O O Hf O O O O O O O O O Hf O O O O Hf Hf O Hf Hf Hf O O Hf O Hf O O Hf Hf Hf O Hf O Hf Hf O Hf O O O O O O O O O O O O Hf O O Hf O O Hf Hf O O O O Yb O O O O Yb O O Yb Yb Yb Yb O O O O Yb Yb", "tags": "00111101010010011110101010000111100000111001111110000100010111100000100121211221211121122222111212121221122221222221121211111112212111122221121211111111111111111111", "positions_angstrom": [[3.792, 8.636, 7.655], [7.759, 6.128, 5.922], [9.722, 1.2, 9.44], [7.627, 0.561, 12.734], [10.468, 8.779, 8.955], [4.247, 9.254, 10.988], [2.529, 9.743, 5.726], [7.514, 3.745, 11.828], [0.84, 8.974, 7.529], [9.602, 7.381, 8.936], [9.82, 1.981, 8.057], [0.315, 0.647, 6.037], [3.302, 8.37, 11.891], [5.934, 2.507, 5.631], [5.158, 8.145, 8.396], [6.198, 0.841, 12.083], [8.665, 2.115, 10.258], [3.218, 1.047, 9.064], [5.327, 1.838, 13.055], [5.305, 6.587, 8.014], [1.103, 2.068, 11.69], [7.894, 6.068, 7.533], [7.578, 4.388, 13.314], [7.062, 10.428, 5.586], [6.513, 3.274, 9.451], [6.581, 5.103, 5.474], [7.075, 1.338, 7.784], [5.059, 8.904, 5.348], [7.426, 7.683, 5.513], [5.187, 8.408, 9.974], [5.153, 10.024, 12.154], [4.592, -0.049, 15.658], [7.883, 3.545, 10.281], [0.003, 4.905, 6.061], [1.467, 10.311, 6.81], [2.9, 5.617, 5.855], [6.392, 8.9, 7.653], [5.436, 4.038, 5.939], [4.037, 3.868, 12.036], [7.643, 2.783, 17.224], [6.185, 0.996, 10.447], [0.161, 3.307, 5.907], [8.515, 2.015, 5.735], [6.093, 4.691, 13.848], [10.435, 2.55, 12.728], [0.862, 8.738, 10.26], [3.044, 2.405, 9.922], [0.916, 9.319, 15.201], [6.08, 1.748, 9.003], [7.073, 1.446, 6.165], [10.377, 5.223, 7.66], [4.625, 1.343, 8.363], [3.629, 8.592, 6.019], [8.726, 4.837, 9.714], [6.535, 8.962, 6.014], [9.963, 1.967, 6.437], [4.356, 5.309, 8.278], [1.617, 3.696, 11.354], [9.2, 5.596, 5.34], [3.192, 3.794, 10.714], [3.397, 10.315, 10.086], [7.797, 1.938, 18.582], [9.484, 10.121, 9.128], [1.372, 5.433, 5.387], [4.016, 4.548, 5.268], [2.956, 5.472, 7.48], [5.168, 4.098, 7.554], [2.117, 0.875, 7.884], [0.559, 1.35, 10.349], [3.246, 7.139, 5.447], [9.157, 5.873, 8.512], [10.172, 9.585, 14.114], [4.27, 6.808, 23.564], [8.856, 5.403, 17.598], [0.773, 9.622, 23.519], [5.935, 9.645, 19.32], [9.382, 8.401, 17.859], [0.772, 3.002, 22.029], [4.273, 8.254, 22.042], [7.82, 5.868, 19.915], [6.024, 4.417, 21.547], [2.338, 3.885, 19.096], [8.25, 3.292, 14.369], [8.1, 3.035, 19.796], [4.272, 3.001, 22.031], [0.603, 6.86, 12.947], [1.008, -0.128, 16.396], [6.024, 9.667, 21.557], [0.772, 4.367, 23.504], [7.77, 9.621, 23.518], [7.774, 4.368, 23.504], [2.522, 4.416, 21.548], [4.125, -0.241, 18.512], [9.954, 1.99, 15.786], [0.398, 1.438, 17.509], [7.77, 1.564, 23.56], [4.921, 3.674, 16.181], [7.77, 6.808, 23.562], [2.467, 4.826, 17.172], [6.021, 5.663, 23.134], [4.481, 5.308, 17.07], [4.27, 1.562, 23.562], [0.772, 8.255, 22.044], [9.558, 4.62, 19.365], [5.89, 5.972, 19.942], [2.523, 1.887, 21.747], [9.522, 7.141, 21.752], [7.772, 8.254, 22.043], [9.521, 9.667, 21.562], [2.342, 7.069, 19.419], [6.021, 7.14, 21.751], [2.521, 9.668, 21.56], [9.521, 5.662, 23.134], [9.52, 0.42, 23.143], [2.522, 5.663, 23.134], [3.856, 2.761, 19.9], [7.844, 7.212, 17.518], [0.772, 1.564, 23.558], [9.721, 9.499, 19.377], [6.021, 0.416, 23.141], [6.527, 0.99, 18.927], [4.355, 3.699, 13.933], [2.586, 7.67, 17.66], [1.005, 5.559, 19.389], [2.341, 2.092, 17.888], [2.508, 4.892, 14.184], [7.728, 8.751, 19.94], [9.521, 1.888, 21.748], [4.276, 9.62, 23.516], [7.85, 7.223, 15.646], [4.273, 4.367, 23.504], [0.838, 0.207, 19.114], [0.808, 3.012, 20.023], [6.102, 6.02, 17.971], [1.871, 6.049, 15.677], [9.523, 4.416, 21.546], [6.02, 1.888, 21.748], [7.771, 3.003, 22.029], [2.522, 7.142, 21.752], [9.055, 0.855, 18.455], [9.112, 3.816, 16.211], [2.522, 0.418, 23.142], [4.517, 7.879, 19.97], [0.772, 6.808, 23.563], [3.902, 5.403, 19.222], [0.67, 7.743, 15.635], [1.323, 8.706, 12.247], [0.803, 8.247, 19.996], [2.036, 0.983, 12.415], [2.291, 9.3, 14.349], [3.804, 4.96, 9.767], [9.188, 1.293, 13.88], [6.196, 8.621, 17.666], [8.722, 5.544, 13.226], [2.72, 0.79, 19.73], [9.435, 7.243, 14.32], [0.507, 4.772, 13.094], [4.244, 8.726, 16.7], [3.966, 6.656, 15.768], [10.309, 3.416, 17.839], [10.522, 5.154, 15.248], [3.355, 2.167, 14.818], [4.178, 1.716, 16.693], [3.676, 0.385, 13.719]]}, "run_times": ["melt and quench of 2 cells with the learned potential PET-MAD, 64 runs (164 atoms): 2,050 to 5,884 s each on 4 vCPUs (AMD EPYC, Intel Xeon).", "r²SCAN relaxation in VASP, 128 runs (164 atoms): 921 to 14,231 s each on 16 vCPUs (AMD EPYC, Intel Xeon).", "HSE06 single point in VASP, 4 runs (164 atoms): 1,206 to 1,840 s each on 16 vCPUs (AMD EPYC)."]}